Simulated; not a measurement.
{"material": "amorphous Sb₃₀Ge₂₆Se₄₄", "nominal_atomic_percent": {"Ge": 26.0, "Sb": 30.0, "Se": 44.0}, "how_its_cells_were_made": "A learned potential (a NEP) cooled 6 melts of about 100 atoms (starting temperature 1200 K) at 0.7 K/ps, under 0.3 GPa, and another, PET-MAD, annealed them. VASP, in r²SCAN+rVV10 without spin, then relaxed each glass's atoms and volume at 0 K. The melts were cooled under a load, which was chosen to bring six trial glasses near their measured densities. So fast a quench leaves more disorder than a real glass has, and the composition may really crystallise or unmix.", "cell": "Number 2 of 6. One cell's values scatter about the glass's.", "atoms_in_the_cell": {"Ge": 26, "Sb": 30, "Se": 44}, "structure": {"method": "A learned potential's quench, last relaxed in r²SCAN+rVV10 by our DFT code.", "cubic_cell_side_angstrom": 14.157, "positions_angstrom": {"Ge": [[9.73, 2.47, 7.84], [12.21, 12.22, 3.36], [10.24, 11.76, 13.39], [2.97, 2.59, 8.95], [6.98, 12.95, 4.22], [11.48, 8.96, 11.46], [4.13, 1.63, 0.35], [6.8, 8.17, 5.72], [12.73, 4.85, 3.31], [0.91, 11.28, 9.11], [12.98, 12.29, 14.01], [11.39, 5.51, 5.73], [4.06, 0.56, 6.94], [5.29, 4.22, 6.39], [3.64, 7.69, 2.62], [9.04, 3.11, 12.36], [11.88, 1.26, 10.82], [10.01, 13.98, 5.79], [6.47, 2.46, 9.58], [10.23, 2.08, 4.27], [1.06, 2.03, 12.28], [0.86, 3.38, 0.21], [1.25, 11.54, 2.67], [6.88, 6.39, 0.68], [13.06, 7.72, 8.4], [10.0, 7.04, 11.01]], "Sb": [[4.18, 5.99, 0.48], [9.55, 3.98, 1.91], [0.91, 7.18, 10.11], [13.15, 1.34, 8.42], [9.11, 12.42, 9.67], [4.69, 10.09, 2.16], [7.97, 8.57, 10.13], [5.49, 4.09, 3.7], [2.82, 12.09, 13.19], [12.4, 10.21, 7.64], [3.16, 13.83, 3.48], [7.77, 10.88, 11.85], [0.93, 7.58, 2.53], [9.21, 5.62, 13.55], [13.92, 8.39, 12.44], [5.07, 12.69, 9.09], [4.12, 8.11, 12.69], [4.63, 6.18, 9.38], [7.76, 5.83, 3.19], [3.22, 8.27, 6.92], [8.8, 9.68, 2.08], [6.59, 9.04, 0.23], [13.96, 8.88, 4.93], [7.85, 1.69, 1.41], [10.64, 6.56, 8.37], [13.82, 1.2, 3.06], [11.7, 11.32, 10.21], [9.77, 8.94, 6.94], [12.46, 5.96, 13.74], [0.36, 11.17, 11.89]], "Se": [[6.05, 3.0, 0.03], [7.04, 10.17, 3.99], [9.75, 0.24, 11.25], [8.41, 3.78, 9.86], [1.04, 5.62, 13.78], [2.67, 9.81, 0.31], [14.14, 12.79, 4.59], [7.86, 13.11, 6.52], [12.07, 6.87, 1.92], [4.88, 13.79, 1.44], [6.56, 5.85, 7.62], [11.75, 14.13, 2.0], [6.27, 0.37, 10.66], [12.89, 3.12, 1.26], [3.05, 1.79, 5.04], [6.34, 6.84, 11.36], [8.98, 12.13, 1.28], [4.68, 12.69, 5.26], [0.09, 6.83, 6.47], [6.88, 1.81, 3.82], [3.04, 4.49, 7.28], [2.38, 9.27, 9.5], [12.67, 2.32, 5.05], [11.54, 13.57, 7.67], [0.95, 3.35, 10.27], [6.26, 2.09, 7.19], [2.01, 10.16, 5.69], [11.48, 3.33, 11.94], [13.68, 0.19, 12.09], [11.91, 3.58, 8.18], [2.6, 2.81, 1.75], [1.03, 13.25, 0.77], [4.61, 6.96, 4.7], [2.53, 13.13, 9.48], [4.64, 3.77, 10.55], [10.65, 9.38, 13.7], [3.25, 1.06, 12.34], [13.08, 10.52, 1.9], [10.5, 7.71, 4.77], [9.28, 3.92, 5.78], [1.0, 5.22, 3.58], [5.42, 9.59, 7.26], [5.18, 11.05, 11.12], [10.39, 11.74, 4.73]]}}, "density": {"method": "The volume that VASP's r²SCAN+rVV10 gave after the learned potential's quench.", "known_error": "It was about 4% under the measured density in 32 chalcogenide glasses and films.", "g_per_cm3": 5.28}, "thermal_conductivity": {"method": "Calculated by the harmonic theory of Allen and Feldman, in r²SCAN+rVV10 without spin, by our plane-wave PAW DFT code. That relaxed the cell's atoms again at its volume, to 0.003 eV/Å, and found its force constants by perturbation theory, at 300 eV and Γ. They were interpolated to 4×4×4 wavevectors. The long-ranged forces of the Born charges are left out in this cell, where the filled and empty levels at that k-point, which may be a defect's, lie within 0.5 eV, and the levels there are smeared by 0.05 eV. A mode's diffusivity sums its couplings to the others by the heat flux, and we gave that sum's delta function a Gaussian's standard deviation of 0.36 meV, which is four spacings of the lower half of the modes. The modes have Bose–Einstein statistics, and the structure is frozen at every temperature. Anharmonicity, the long free paths of sound waves, any electrons' heat and a film's interfaces are left out.", "known_error": "It usually reads low, and it failed its check on changes. For about 35 chalcogenide glasses and films at room temperature, it gave a median of about 0.75 of the measured value, and 0.6 to 1.15 for eight in ten. Most bulk selenides read about 0.7, as did Ge₂Sb₂Te₅, the best-measured film, while one laboratory's films and two Te-rich glasses mostly read high. It followed the changes among bulk Ge–Ga–Se glasses, but among like tellurides it did worse than assuming none. Other temperatures are unchecked, and many such glasses soften or crystallise below 600 K.", "at_300_k_w_per_m_k": 0.178, "along_x_y_and_z_at_300_k_w_per_m_k": [0.174, 0.17, 0.189], "by_temperature_w_per_m_k": {"100 K": 0.164, "150 K": 0.172, "200 K": 0.175, "250 K": 0.177, "300 K": 0.178, "400 K": 0.179, "500 K": 0.179, "600 K": 0.179}}, "run_times": ["r²SCAN+rVV10 relaxation, perturbation theory and Allen–Feldman sums in our DFT code (100 atoms): 1,173 s on 16 vCPUs (AMD EPYC)."]}